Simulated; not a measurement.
{"formula": "RbEr2Cu3Se5", "space_group": "Cmcm", "property": "refractive index and optical absorption", "method": {"name": "r²SCAN by independent particles, moved to HSE06's gap, without excitons, local fields, phonons or spin–orbit coupling", "program": "our DFT code", "known_error": "We have no test with 4f electrons held in the core, and in our tests on 54 other crystals with direct gaps over 1.2 eV, it missed the refractive index measured below the gap by 3% on average."}, "notes": ["The 4f electrons of Er are held in the core, so every transition from or to them is missing, and the real crystal can absorb light below these onsets.", "The onsets share the error of HSE06's gap. In our tests on 80 compounds of Cu or Ag, HSE06 missed the measured gap by 0.35 eV on average, and was usually too narrow.", "Coordinates of k are in the reciprocal axes of the conventional cell.", "The remaining notes are on the crystal's structure and ground state.", "Er is calculated as trivalent, with its 4f electrons held in the core, so their moment and levels are left out. Its PAW file is pslibrary's, regenerated with an added f projector that was set by agreement with VASP.", "r²SCAN puts Cu's and Ag's filled d levels too high, so such a compound's gap is typically 0.6 to 1.1 eV too narrow, and can close."], "structure": {"cell": {"a": 4.079, "b": 14.421, "c": 16.991}, "sites": [["Rb", "4c", 0, 0.0612, 0.25], ["Er", "8f", 0, 0.1929, 0.5928], ["Cu", "4c", 0, 0.3423, 0.25], ["Cu", "8f", 0, 0.4174, 0.5301], ["Se", "4c", 0, 0.7554, 0.25], ["Se", "8f", 0, 0.1665, 0.0702], ["Se", "8f", 0, 0.4388, 0.1163]], "relaxed_in": "r²SCAN", "starting_structure": "a measured one from the Crystallography Open Database"}, "values": {"refractive_index_at_long_wavelengths": 2.69, "electronic_permittivity": 7.25, "refractive_index_at_589_nm": 3.01, "refractive_index_at_589_nm_by_polarisation": {"along a": 2.95, "along b": 2.95, "along c": 3.14}, "birefringence_at_long_wavelengths": 0.13, "birefringence_at_589_nm": 0.193, "abbe_number": null, "onset_of_direct_absorption_at_1_per_μm_eV": 2.42, "onset_above_band_gap_eV": 0.38, "onset_of_direct_absorption_at_10_per_μm_eV": 2.83, "direct_absorption_at_589_nm_per_μm": 0, "efficiency_of_an_ideal_solar_cell_0.5_μm_thick_by_direct_absorption_percent": 11.9}, "ground_state": {"method": "r²SCAN", "program": "our DFT code", "energy_above_hull_meV_per_atom": 1, "magnetic_order_without_4f_moments": "none"}, "notes_on_the_results": {"notes": ["Every transition is moved up by 0.67 eV, which makes the least direct gap 2.24 eV, as in HSE06. The band gap in HSE06 is 2.04 eV, and without phonons nothing is absorbed between the two.", "The transition across r²SCAN's least direct gap, at the zone-boundary point k = (0, 1, 0), is forbidden or nearly so: its Kane energy 2|p|²/m is under 0.01 eV. The first transition at that point whose mean Kane energy is 1 eV or more lies 0.94 eV higher.", "Some polarisation reaches 1 per μm at 2.37 eV, and at 2.54 eV all of them do, a spread of 0.18 eV. By axis, it is first reached at 2.37 eV along a, 2.39 eV along b and 2.54 eV along c.", "Up to 9 eV, the mean ε₂, smoothed by 0.1 eV, has peaks of 8.9 at 3.6 eV and 7.6 at 6.7 eV.", "The mean index rises by 0.4151 from 656 to 486 nm, for an Abbe number of 4.9, which doesn't count, since the crystal absorbs at or near those wavelengths.", "Sunlight (AM1.5G) offers 13.8 mA/cm² above the band gap of 2.04 eV, of which a film 500 nm thick on a mirror, with no reflection at its front, absorbs 7.5 by direct transitions. With only the radiative loss of a perfect absorber with that gap, a film's efficiency would be 11.9%."]}, "run_times": {"this_property": ["Our DFT code, HSE06 single point with band energies (22 atoms, 40 k-points, bands at 4 k-points): 6.7 min on 32 vCPUs (AMD EPYC).", "Our DFT code, r²SCAN single point with independent-particle optics (22 atoms, 48 k-points, 24-point k-mesh for the optics, 281 bands, k·p interpolation between the k-points): 5.0 min on 4 vCPUs (AMD EPYC).", "Our DFT code, r²SCAN single point with independent-particle optics (22 atoms, 48 k-points, 1 k-point for the optics, 57 empty bands): 99 s on 4 vCPUs (AMD EPYC).", "Together these used 4.0 vCPU-hours."]}}